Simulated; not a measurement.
{"formula": "MgZn4O5", "space_group": "P3m1", "property": "Seebeck coefficient against doping and temperature", "of": {"carriers": "holes"}, "method": {"name": "Boltzmann equation at a constant relaxation time, on r²SCAN's bands with spin–orbit coupling", "program": "The DFT code and BoltzTraP2 26.3.1", "known_error": "In our only tests with gaps over 1 eV in r²SCAN, on three oxides and TiCoSb, whose gaps reach 2.2 eV, it fell short of all 14 measured coefficients, typically by a third. Our checks add no k-points between the lines that a note describes, so a value can occasionally be off by several times what they show, above all where many bands cross near an edge, as in a supercell."}, "notes": ["Each mass is that of one parabolic band with as many holes and the same conductivity or Seebeck coefficient.", "While one sign of carrier conducts, the coefficient depends on how the relaxation time changes with energy, and not on its length. The second set of values has scattering in proportion to the density of states, which in doped crystals missed measurements by more, nearly always falling short, and sometimes had the wrong sign.", "Doping only moves the Fermi level in the static crystal's bands, which is crude at 10²¹ per cm³. Phonon drag and polarons are left out, and whether the crystal can be so doped or so heated isn't calculated.", "The remaining notes are on the crystal's structure and ground state.", "The gap of an oxide of Zn, Cd, In or tetravalent Sn in r²SCAN is often half the real one."], "caution": "Some of these results are doubtful; see the notes after them.", "values": {"net_doping_per_cm3": [1e+18, 1e+19, 1e+20, 1e+21], "seebeck_coefficient_microvolt_per_K": {"300 K": [578, 382, 196, 70], "600 K": [684, 486, 292, 134], "900 K": [754, 557, 361, 187]}, "seebeck_coefficient_with_scattering_by_density_of_states_microvolt_per_K": {"300 K": [522, 326, 149, 28], "600 K": [613, 415, 222, 67], "900 K": [644, 473, 278, 109]}, "seebeck_coefficient_by_axis_microvolt_per_K": {"a": {"300 K": [578, 382, 196, 69], "600 K": [683, 485, 292, 134], "900 K": [753, 556, 361, 187]}, "c": {"300 K": [693, 494, 290, 212], "600 K": [837, 639, 439, 225], "900 K": [834, 662, 462, 248]}}, "conductivity_over_relaxation_time_1e18_per_ohm_m_s": {"300 K": [0.011, 0.11, 1.1, 9.8], "600 K": [0.011, 0.11, 1.0, 9.6], "900 K": [0.0099, 0.099, 0.98, 9.3]}, "conductivity_over_relaxation_time_by_axis_1e18_per_ohm_m_s": {"a": {"300 K": [0.017, 0.17, 1.7, 15], "600 K": [0.016, 0.16, 1.6, 14], "900 K": [0.015, 0.15, 1.5, 14]}, "c": {"300 K": [2.6e-05, 0.00026, 0.0033, 0.082], "600 K": [7.5e-05, 0.00076, 0.0083, 0.15], "900 K": [0.00013, 0.0013, 0.014, 0.18]}}, "undoped_seebeck_coefficient_microvolt_per_K": {"900 K": -630}, "undoped_seebeck_coefficient_with_scattering_by_density_of_states_microvolt_per_K": {"900 K": -818}, "undoped_seebeck_coefficient_by_axis_microvolt_per_K": {"a": {"900 K": -615}, "c": {"900 K": -783}}, "undoped_conductivity_over_relaxation_time_1e18_per_ohm_m_s": {"900 K": 0.00077}, "undoped_conductivity_over_relaxation_time_by_axis_1e18_per_ohm_m_s": {"a": {"900 K": 0.0011}, "c": {"900 K": 0.0002}}, "undoped_carriers_of_each_sign_per_cm3": {"900 K": 8900000000000000.0}, "fermi_level_below_the_valence_band_top_eV": {"300 K": [-0.11, -0.05, 0.02, 0.16], "600 K": [-0.28, -0.16, -0.03, 0.14], "900 K": [-0.47, -0.29, -0.11, 0.11]}, "conductivity_mass_in_electron_masses": {"300 K": [2.5, 2.5, 2.5, 2.9], "600 K": [2.7, 2.7, 2.7, 2.9], "900 K": [2.9, 2.9, 2.9, 3.0]}, "seebeck_mass_in_electron_masses": {"300 K": [1.9, 1.9, 2.0, 2.4], "600 K": [2.2, 2.2, 2.2, 2.6], "900 K": [2.5, 2.5, 2.6, 2.9]}, "highest_power_factor_over_relaxation_time_1e10_W_per_m_K2_s": {"300 K": 4.8, "600 K": 17, "900 K": 32}, "doping_at_that_power_factor_per_cm3": {"300 K": 1e+21, "600 K": 1e+21, "900 K": 1e+21}, "seebeck_coefficient_at_that_power_factor_microvolt_per_K": {"300 K": 70, "600 K": 134, "900 K": 187}, "with_a_coefficient_of_at_least_100_microvolt_per_K": {"highest_power_factor_over_relaxation_time_1e10_W_per_m_K2_s": {"300 K": 4.7}, "doping_at_that_power_factor_per_cm3": {"300 K": 2e+20}, "seebeck_coefficient_at_that_power_factor_microvolt_per_K": {"300 K": 140}}, "gap_of_these_bands_eV": 1.44}, "structure": {"cell": {"a": 3.245, "c": 25.895}, "sites": [["Mg", "1a", 0, 0, 0], ["Mg", "1a", 0, 0, 0.1993], ["Zn", "1a", 0, 0, 0.3981], ["Zn", "1a", 0, 0, 0.5985], ["Zn", "1a", 0, 0, 0.799], ["Zn", "1b", "1/3", "2/3", 0.0984], ["Zn", "1b", "1/3", "2/3", 0.2978], ["Zn", "1b", "1/3", "2/3", 0.4983], ["Zn", "1b", "1/3", "2/3", 0.6988], ["Zn", "1b", "1/3", "2/3", 0.8992], ["O", "1a", 0, 0, 0.1229], ["O", "1a", 0, 0, 0.3215], ["O", "1a", 0, 0, 0.522], ["O", "1a", 0, 0, 0.7224], ["O", "1a", 0, 0, 0.9235], ["O", "1b", "1/3", "2/3", 0.0221], ["O", "1b", "1/3", "2/3", 0.2214], ["O", "1b", "1/3", "2/3", 0.4218], ["O", "1b", "1/3", "2/3", 0.6222], ["O", "1b", "1/3", "2/3", 0.8227]], "relaxed_in": "r²SCAN", "starting_structure": "a calculated one from the Materials Project"}, "ground_state": {"method": "r²SCAN", "program": "dft", "energy_above_hull_meV_per_atom": 22, "magnetic_order": "none"}, "notes_on_the_results": {"notes": ["The bands have a gap of 1.44 eV, against a gap of 1.46 eV without spin–orbit coupling.", "The sums count the calculated bands' states within 1.2 eV of the band edges, with BoltzTraP2's limit on the Fermi function's argument (fd._FD_XMAX) set to 60. For the second set, our script finds the mean squared velocity at each energy in bins of 0.005 meV, on up to eight randomly shifted k-meshes.", "BoltzTraP2 interpolated the bands from 300 k-points that symmetry leaves distinct, and misses further points near the edges by about 1 meV. The crystal's lattice planes lie up to 25.9 Å apart, so each k-point near a band edge was put on a line of 16 across the zone, at right angles to those planes. As a check, the sums were repeated with lines of half as many, and with a Fourier series that is smoother from one line to the next, each time with other random shifts. That changes the given tables of Seebeck coefficients and conductivities by 5% or less, with a coefficient's size taken as at least 86 μV/K and at most 500.", "At 900 K and light doping, the undoped crystal's own electrons and holes shrink the second set's values. Those values then hang on the gap.", "The undoped values hang on the gap, and the coefficient above all on the assumption that electrons and holes have the same relaxation time. At 900 K they hold only for a perfect crystal, since a real one's defects can outnumber so few carriers. At 300 and 600 K so few carriers cross the gap that they aren't given.", "The values without an axis are for grains of all orientations side by side. It can conduct under 5% as well along c as it does at best, so the coefficient there is of little use, and a few carriers of the other sign can set it.", "The highest power factor is sought among the dopings of 10¹⁷ to 10²¹ per cm³ that give the coefficient the carriers' own sign, and leave the Fermi level within 0.5 eV of the gap. At 300, 600 and 900 K it is still rising at one of those limits. At 300 K its coefficient is under 100 μV/K in size, so the carriers' own conduction of heat would leave a poor thermoelectric."]}, "run_times": {"this_property": ["r²SCAN+SOC single point with band energies, 5 runs (20 atoms, 49 k-points): from 17 s (bands at 12 k-points) to 2.3 min (bands at 129 k-points) on 16 vCPUs, summing to 5.7 min.", "BoltzTraP2, band interpolation and Boltzmann transport, 3 runs (20 atoms, 44 bands): from 69 s (160 irreducible k-points) to 3.1 min (300 irreducible k-points) on 4 vCPUs (AMD EPYC), summing to 6.1 min.", "Together these used 1.9 vCPU-hours."]}}